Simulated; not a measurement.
{"material": "amorphous Hf₀.₅Nb₀.₅O₁.₆₄N₀.₄₁ on GaN", "family": "amorphous insulators on GaN and silicon carbide", "design": {"channel": "GaN", "host": "Nb", "guest": "Hf", "share": 0.5, "nitrogen": 0.2}, "what": "one periodic stack of amorphous Hf₀.₅Nb₀.₅O₁.₆₄N₀.₄₁ and GaN(0001), with two interfaces", "formula": "Ga120Hf18Nb18H18N136O66", "method": "Quenched from the melt with the learned potential PET-MAD, and partly relaxed in r²SCAN with the channel's inner planes held. The barriers use this stack's line-up, HSE06 edges for the channel, and dielectric-dependent PBE0 edges for the vibrating glass. The channel is two mirrored halves, whose backs are capped with hydrogen and face each other across a gap.", "check_against_measurements": {"summary": "Barriers for holes were compared with 18 photoemission values from three groups, mostly of simple oxides on GaN. A change of insulator within one group's values was 0.63 eV off, against 1.03 eV for predicting no change, but among the metal oxides alone it was hardly better than predicting no change. Barriers for electrons failed the same check (1.6 eV off, no better than no change), and oxynitrides, the interface's own dipole and the other properties are unchecked.", "properties": {"barrier for holes": {"bar": "missed, with an error in a change of 0.63 eV, where 0.5 was allowed and predicting no change gives 1.03", "least_change_taken_as_resolved": "0.65 eV"}}, "failed": {"barrier for electrons": "an error in a change of 1.63 eV, against a bar of 0.50 and 1.60 for predicting no change"}}, "known_limit": "Against 12 measured cases on GaN and SiC, ten of this method's conduction edges were within about 0.8 eV, as often high as low. MgO's was about 3 eV too low, and that of an oxide of Al and Ti 1.5 eV too high. So a change in the barrier for electrons between insulators was no better than predicting none.", "caveats": ["By our own rule, a cell is partly crystallised if its cations' strongest Bragg peak is over half a perfect crystal's. Glassy ones have 0.15 to 0.4 of it, and some lie between.", "The hybrid's gaps of these glasses can miss those of real films by about 2 eV either way. Silica's is 9.9 eV against a measured 8.9 (Afanas'ev and Stesmans, 2000), and MgO's barriers on GaN are 2.3 eV for holes and 0.1 for electrons, against a measured 1.2 and 2.8 (Supardan and colleagues, 2019)."], "against_photoemission": "This very pair wasn't compared. In the check's HfO₂ on GaN, the barrier for holes is 0.31 eV above the median of 2 series of measurements (whose values span 1.3 eV). Nitrogen moves the valence edge, and this design may miss by another amount.", "quench_ps": 13.8, "partly_crystallised": false, "strongest_bragg_peak_of_the_cations": 0.312, "barriers_ev": {"electrons": 0.404, "holes": 0.223}, "r2scan_gap_at_one_k_point_ev": 1.912, "largest_force_left_ev_angstrom": 0.093, "structure_from_learned_potential": {"lattice_angstrom": [[9.567, 5.524, 0.0], [-9.567, 5.524, 0.0], [0.0, 0.0, 47.186]], "sites_fractional": [["Ga", 0.0019, 0.5003, 0.5939], ["Ga", 0.1654, 0.8323, 0.5958], ["Ga", 0.996, 0.9953, 0.5922], ["Ga", 0.1655, 0.3344, 0.5939], ["Ga", 0.3354, 0.6641, 0.5974], ["Ga", 0.3353, 0.1651, 0.5918], ["Ga", 0.5033, 0.5019, 0.595], ["Ga", 0.6674, 0.8329, 0.5943], ["Ga", 0.5015, 0.9971, 0.5938], ["Ga", 0.6672, 0.3321, 0.5927], ["Ga", 0.8346, 0.6688, 0.5958], ["Ga", 0.8337, 0.1691, 0.593], ["N", 0.1704, 0.6672, 0.5824], ["N", 0.3332, 0.9966, 0.5812], ["N", 0.1653, 0.166, 0.5809], ["N", 0.3344, 0.498, 0.5818], ["N", 0.4981, 0.8272, 0.581], ["N", 0.501, 0.3348, 0.5801], ["N", 0.6685, 0.6663, 0.5809], ["N", 0.8327, 0.0011, 0.5804], ["N", 0.6667, 0.1668, 0.5799], ["N", 0.8346, 0.5022, 0.5818], ["N", 0.9991, 0.8309, 0.5805], ["N", 0.0013, 0.3336, 0.5801], ["Ga", 0.1682, 0.6672, 0.5404], ["Ga", 0.3331, 0.9987, 0.5396], ["Ga", 0.1663, 0.167, 0.5392], ["Ga", 0.3339, 0.5004, 0.54], ["Ga", 0.4993, 0.8316, 0.5399], ["Ga", 0.5003, 0.3344, 0.539], ["Ga", 0.6672, 0.6666, 0.5398], ["Ga", 0.8328, 0.9999, 0.5392], ["Ga", 0.6664, 0.1665, 0.539], ["Ga", 0.8337, 0.501, 0.5398], ["Ga", 0.9998, 0.8323, 0.5394], ["Ga", 0.0003, 0.3333, 0.5391], ["N", 0.0, 0.5, 0.526], ["N", 0.1667, 0.8333, 0.526], ["N", 0.0, 0.0, 0.526], ["N", 0.1667, 0.3333, 0.526], ["N", 0.3333, 0.6667, 0.526], ["N", 0.3333, 0.1667, 0.526], ["N", 0.5, 0.5, 0.526], ["N", 0.6667, 0.8333, 0.526], ["N", 0.5, 0.0, 0.526], ["N", 0.6667, 0.3333, 0.526], ["N", 0.8333, 0.6667, 0.526], ["N", 0.8333, 0.1667, 0.526], ["Ga", 0.0, 0.5, 0.4845], ["Ga", 0.1667, 0.8333, 0.4845], ["Ga", 0.0, 0.0, 0.4845], ["Ga", 0.1667, 0.3333, 0.4845], ["Ga", 0.3333, 0.6667, 0.4845], ["Ga", 0.3333, 0.1667, 0.4845], ["Ga", 0.5, 0.5, 0.4845], ["Ga", 0.6667, 0.8333, 0.4845], ["Ga", 0.5, 0.0, 0.4845], ["Ga", 0.6667, 0.3333, 0.4845], ["Ga", 0.8333, 0.6667, 0.4845], ["Ga", 0.8333, 0.1667, 0.4845], ["N", 0.1667, 0.6667, 0.471], ["N", 0.3333, 1.0, 0.471], ["N", 0.1667, 0.1667, 0.471], ["N", 0.3333, 0.5, 0.471], ["N", 0.5, 0.8333, 0.471], ["N", 0.5, 0.3333, 0.471], ["N", 0.6667, 0.6667, 0.471], ["N", 0.8333, 1.0, 0.471], ["N", 0.6667, 0.1667, 0.471], ["N", 0.8333, 0.5, 0.471], ["N", 0.0, 0.8333, 0.471], ["N", 1.0, 0.3333, 0.471], ["Ga", 0.1667, 0.6667, 0.4295], ["Ga", 0.3333, 1.0, 0.4295], ["Ga", 0.1667, 0.1667, 0.4295], ["Ga", 0.3333, 0.5, 0.4295], ["Ga", 0.5, 0.8333, 0.4295], ["Ga", 0.5, 0.3333, 0.4295], ["Ga", 0.6667, 0.6667, 0.4295], ["Ga", 0.8333, 1.0, 0.4295], ["Ga", 0.6667, 0.1667, 0.4295], ["Ga", 0.8333, 0.5, 0.4295], ["Ga", 0.0, 0.8333, 0.4295], ["Ga", 1.0, 0.3333, 0.4295], ["N", 0.0, 0.5, 0.4159], ["N", 0.1667, 0.8333, 0.4159], ["N", 0.0, 0.0, 0.4159], ["N", 0.1667, 0.3333, 0.4159], ["N", 0.3333, 0.6667, 0.4159], ["N", 0.3333, 0.1667, 0.4159], ["N", 0.5, 0.5, 0.4159], ["N", 0.6667, 0.8333, 0.4159], ["N", 0.5, 0.0, 0.4159], ["N", 0.6667, 0.3333, 0.4159], ["N", 0.8333, 0.6667, 0.4159], ["N", 0.8333, 0.1667, 0.4159], ["Ga", 0.0, 0.5, 0.3745], ["Ga", 0.1667, 0.8333, 0.3745], ["Ga", 0.0, 0.0, 0.3745], ["Ga", 0.1667, 0.3333, 0.3745], ["Ga", 0.3333, 0.6667, 0.3745], ["Ga", 0.3333, 0.1667, 0.3745], ["Ga", 0.5, 0.5, 0.3745], ["Ga", 0.6667, 0.8333, 0.3745], ["Ga", 0.5, 0.0, 0.3745], ["Ga", 0.6667, 0.3333, 0.3745], ["Ga", 0.8333, 0.6667, 0.3745], ["Ga", 0.8333, 0.1667, 0.3745], ["N", 0.1667, 0.6667, 0.3609], ["N", 0.3333, 1.0, 0.3609], ["N", 0.1667, 0.1667, 0.3609], ["N", 0.3333, 0.5, 0.3609], ["N", 0.5, 0.8333, 0.3609], ["N", 0.5, 0.3333, 0.3609], ["N", 0.6667, 0.6667, 0.3609], ["N", 0.8333, 1.0, 0.3609], ["N", 0.6667, 0.1667, 0.3609], ["N", 0.8333, 0.5, 0.3609], ["N", 0.0, 0.8333, 0.3609], ["N", 1.0, 0.3333, 0.3609], ["H", 0.3333, 1.0, 0.3393], ["H", 0.1667, 0.1667, 0.3393], ["H", 0.3333, 0.5, 0.3393], ["H", 0.5, 0.8333, 0.3393], ["H", 0.6667, 0.6667, 0.3393], ["H", 0.6667, 0.1667, 0.3393], ["H", 0.8333, 0.5, 0.3393], ["H", 0.0, 0.8333, 0.3393], ["H", 1.0, 0.3333, 0.3393], ["Ga", 0.9935, 0.501, 0.0015], ["Ga", 0.1619, 0.8332, 0.9992], ["Ga", 0.9949, 0.9975, 0.9986], ["Ga", 0.1598, 0.3323, 0.0021], ["Ga", 0.3304, 0.6657, 0.9993], ["Ga", 0.3303, 0.1661, 0.9993], ["Ga", 0.4956, 0.4978, 0.0008], ["Ga", 0.6632, 0.8321, 0.0006], ["Ga", 0.4937, 0.9972, 0.0001], ["Ga", 0.6607, 0.3326, 0.0005], ["Ga", 0.8297, 0.6658, 0.0003], ["Ga", 0.8301, 0.1664, 0.0019], ["N", 0.165, 0.668, 0.0127], ["N", 0.3283, 0.9979, 0.0136], ["N", 0.1614, 0.1641, 0.0127], ["N", 0.3298, 0.4997, 0.0139], ["N", 0.4967, 0.832, 0.0135], ["N", 0.4937, 0.332, 0.014], ["N", 0.6624, 0.6653, 0.0137], ["N", 0.8298, 0.9981, 0.0137], ["N", 0.6608, 0.1641, 0.0131], ["N", 0.8267, 0.5, 0.0149], ["N", 0.9968, 0.833, 0.0134], ["N", 0.9947, 0.3337, 0.0152], ["Ga", 0.167, 0.6674, 0.0547], ["Ga", 0.3325, 0.9996, 0.0548], ["Ga", 0.166, 0.1657, 0.0546], ["Ga", 0.3334, 0.5005, 0.0552], ["Ga", 0.4997, 0.8332, 0.0549], ["Ga", 0.4991, 0.333, 0.0551], ["Ga", 0.6665, 0.6664, 0.0551], ["Ga", 0.8335, 0.9995, 0.0551], ["Ga", 0.6657, 0.1663, 0.0549], ["Ga", 0.8324, 0.5001, 0.0555], ["Ga", 0.9999, 0.8335, 0.0547], ["Ga", 0.9995, 0.3336, 0.0558], ["N", 0.0, 0.5, 0.0686], ["N", 0.1667, 0.8333, 0.0686], ["N", 0.0, 0.0, 0.0686], ["N", 0.1667, 0.3333, 0.0686], ["N", 0.3333, 0.6667, 0.0686], ["N", 0.3333, 0.1667, 0.0686], ["N", 0.5, 0.5, 0.0686], ["N", 0.6667, 0.8333, 0.0686], ["N", 0.5, 0.0, 0.0686], ["N", 0.6667, 0.3333, 0.0686], ["N", 0.8333, 0.6667, 0.0686], ["N", 0.8333, 0.1667, 0.0686], ["Ga", 0.0, 0.5, 0.1101], ["Ga", 0.1667, 0.8333, 0.1101], ["Ga", 0.0, 0.0, 0.1101], ["Ga", 0.1667, 0.3333, 0.1101], ["Ga", 0.3333, 0.6667, 0.1101], ["Ga", 0.3333, 0.1667, 0.1101], ["Ga", 0.5, 0.5, 0.1101], ["Ga", 0.6667, 0.8333, 0.1101], ["Ga", 0.5, 0.0, 0.1101], ["Ga", 0.6667, 0.3333, 0.1101], ["Ga", 0.8333, 0.6667, 0.1101], ["Ga", 0.8333, 0.1667, 0.1101], ["N", 0.1667, 0.6667, 0.1236], ["N", 0.3333, 1.0, 0.1236], ["N", 0.1667, 0.1667, 0.1236], ["N", 0.3333, 0.5, 0.1236], ["N", 0.5, 0.8333, 0.1236], ["N", 0.5, 0.3333, 0.1236], ["N", 0.6667, 0.6667, 0.1236], ["N", 0.8333, 1.0, 0.1236], ["N", 0.6667, 0.1667, 0.1236], ["N", 0.8333, 0.5, 0.1236], ["N", 0.0, 0.8333, 0.1236], ["N", 1.0, 0.3333, 0.1236], ["Ga", 0.1667, 0.6667, 0.1651], ["Ga", 0.3333, 1.0, 0.1651], ["Ga", 0.1667, 0.1667, 0.1651], ["Ga", 0.3333, 0.5, 0.1651], ["Ga", 0.5, 0.8333, 0.1651], ["Ga", 0.5, 0.3333, 0.1651], ["Ga", 0.6667, 0.6667, 0.1651], ["Ga", 0.8333, 1.0, 0.1651], ["Ga", 0.6667, 0.1667, 0.1651], ["Ga", 0.8333, 0.5, 0.1651], ["Ga", 0.0, 0.8333, 0.1651], ["Ga", 1.0, 0.3333, 0.1651], ["N", 0.0, 0.5, 0.1787], ["N", 0.1667, 0.8333, 0.1787], ["N", 0.0, 0.0, 0.1787], ["N", 0.1667, 0.3333, 0.1787], ["N", 0.3333, 0.6667, 0.1787], ["N", 0.3333, 0.1667, 0.1787], ["N", 0.5, 0.5, 0.1787], ["N", 0.6667, 0.8333, 0.1787], ["N", 0.5, 0.0, 0.1787], ["N", 0.6667, 0.3333, 0.1787], ["N", 0.8333, 0.6667, 0.1787], ["N", 0.8333, 0.1667, 0.1787], ["Ga", 0.0, 0.5, 0.2202], ["Ga", 0.1667, 0.8333, 0.2202], ["Ga", 0.0, 0.0, 0.2202], ["Ga", 0.1667, 0.3333, 0.2202], ["Ga", 0.3333, 0.6667, 0.2202], ["Ga", 0.3333, 0.1667, 0.2202], ["Ga", 0.5, 0.5, 0.2202], ["Ga", 0.6667, 0.8333, 0.2202], ["Ga", 0.5, 0.0, 0.2202], ["Ga", 0.6667, 0.3333, 0.2202], ["Ga", 0.8333, 0.6667, 0.2202], ["Ga", 0.8333, 0.1667, 0.2202], ["N", 0.1667, 0.6667, 0.2337], ["N", 0.3333, 1.0, 0.2337], ["N", 0.1667, 0.1667, 0.2337], ["N", 0.3333, 0.5, 0.2337], ["N", 0.5, 0.8333, 0.2337], ["N", 0.5, 0.3333, 0.2337], ["N", 0.6667, 0.6667, 0.2337], ["N", 0.8333, 1.0, 0.2337], ["N", 0.6667, 0.1667, 0.2337], ["N", 0.8333, 0.5, 0.2337], ["N", 0.0, 0.8333, 0.2337], ["N", 1.0, 0.3333, 0.2337], ["H", 0.3333, 1.0, 0.2553], ["H", 0.1667, 0.1667, 0.2553], ["H", 0.3333, 0.5, 0.2553], ["H", 0.5, 0.8333, 0.2553], ["H", 0.6667, 0.6667, 0.2553], ["H", 0.6667, 0.1667, 0.2553], ["H", 0.8333, 0.5, 0.2553], ["H", 0.0, 0.8333, 0.2553], ["H", 1.0, 0.3333, 0.2553], ["O", 0.0115, 0.9996, 0.6322], ["Nb", 0.2188, 0.1846, 0.7142], ["O", 0.8175, 0.7492, 0.6867], ["O", 0.9896, 0.4646, 0.632], ["O", 0.4903, 0.5131, 0.9606], ["N", 0.7514, 0.8915, 0.8621], ["O", 0.2272, 0.7526, 0.7439], ["Hf", 0.7671, 0.5823, 0.8717], ["N", 0.7309, 0.1977, 0.737], ["Nb", 0.9469, 0.3375, 0.6609], ["N", 0.1718, 0.915, 0.7976], ["N", 0.829, 0.6719, 0.9596], ["Hf", 0.6534, 0.6642, 0.937], ["O", 0.7815, 0.7468, 0.7831], ["N", 0.9641, 0.4843, 0.9625], ["N", 0.9039, 0.7482, 0.8467], ["O", 0.1888, 0.2043, 0.8041], ["Hf", 0.5316, 0.2239, 0.8606], ["O", 0.9826, 0.479, 0.741], ["Nb", 0.2551, 0.0874, 0.822], ["O", 0.0651, 0.7119, 0.6905], ["O", 0.4384, 0.1201, 0.8234], ["O", 0.9053, 0.115, 0.7697], ["Hf", 0.6433, 0.9608, 0.8395], ["O", 0.5914, 0.5843, 0.8601], ["Nb", 0.0008, 0.1839, 0.8023], ["O", 0.1487, 0.8458, 0.9588], ["O", 0.6601, 0.8309, 0.9605], ["O", 0.1289, 0.0334, 0.6809], ["O", 0.0691, 0.1465, 0.8675], ["N", 0.5481, 0.3339, 0.6919], ["Hf", 0.2433, 0.1545, 0.8877], ["O", 0.2884, 0.3092, 0.6784], ["O", 0.7838, 0.9002, 0.7291], ["O", 0.1406, 0.4677, 0.9163], ["O", 0.5782, 0.6443, 0.7393], ["O", 0.9028, 0.5712, 0.7926], ["O", 0.8346, 0.6893, 0.636], ["O", 0.4221, 0.0453, 0.7643], ["O", 0.9793, 0.3837, 0.8611], ["Nb", 0.678, 0.6997, 0.6576], ["Nb", 0.5043, 0.3363, 0.6513], ["Hf", 0.7968, 0.4774, 0.9385], ["O", 0.8511, 0.1674, 0.9626], ["O", 0.1346, 0.8258, 0.6337], ["O", 0.5907, 0.094, 0.6831], ["Nb", 0.5451, 0.462, 0.7213], ["N", 0.718, 0.4008, 0.8535], ["Hf", 0.8616, 0.1037, 0.7267], ["O", 0.9621, 0.9725, 0.816], ["O", 0.9683, 0.9743, 0.9594], ["O", 0.5301, 0.9888, 0.631], ["O", 0.2218, 0.0356, 0.7332], ["O", 0.8432, 0.3508, 0.9162], ["Hf", 0.8293, 0.309, 0.8335], ["Nb", 0.461, 0.6335, 0.8705], ["O", 0.1501, 0.3188, 0.6354], ["O", 0.6508, 0.1317, 0.8544], ["Nb", 0.1662, 0.1574, 0.6484], ["Hf", 0.6769, 0.0089, 0.6555], ["O", 0.545, 0.9068, 0.7399], ["Hf", 0.8079, 0.7431, 0.7432], ["O", 0.6528, 0.3433, 0.9624], ["O", 0.6097, 0.9691, 0.7974], ["O", 0.2722, 0.3248, 0.9085], ["N", 0.4789, 0.66, 0.9122], ["O", 0.336, 0.1501, 0.9612], ["N", 0.0749, 0.1983, 0.7246], ["Hf", 0.126, 0.607, 0.7133], ["O", 0.516, 0.5731, 0.6884], ["Nb", 0.8271, 0.4343, 0.7651], ["O", 0.8628, 0.1425, 0.6839], ["Nb", 0.9287, 0.9339, 0.8554], ["O", 0.6145, 0.8408, 0.6839], ["N", 0.7172, 0.2739, 0.7904], ["O", 0.2848, 0.4869, 0.8637], ["O", 0.4615, 0.9655, 0.9608], ["N", 0.7151, 0.4941, 0.7405], ["O", 0.1203, 0.4526, 0.6834], ["Hf", 0.3128, 0.4778, 0.9375], ["O", 0.1461, 0.9805, 0.9141], ["O", 0.0044, 0.3518, 0.8041], ["O", 0.8314, 0.8381, 0.9155], ["O", 0.9397, 0.6698, 0.9084], ["O", 0.9645, 0.1866, 0.9131], ["Nb", 0.5304, 0.7675, 0.7186], ["O", 0.4221, 0.142, 0.8991], ["Hf", 0.0992, 0.3366, 0.8819], ["Nb", 0.6775, 0.2579, 0.7022], ["O", 0.338, 0.6516, 0.7041], ["O", 0.8481, 0.1276, 0.829], ["O", 0.6463, 0.9656, 0.9174], ["O", 0.6702, 0.5243, 0.9116], ["O", 0.0048, 0.7988, 0.7529], ["Nb", 0.6051, 0.0927, 0.7715], ["N", 0.6918, 0.8415, 0.6342], ["O", 0.8321, 0.1768, 0.6325], ["O", 0.3659, 0.2553, 0.8542], ["O", 0.3773, 0.3362, 0.7371], ["N", 0.8387, 0.3856, 0.6826], ["Nb", 0.9752, 0.3485, 0.9407], ["O", 0.3524, 0.8552, 0.9124], ["O", 0.6391, 0.3209, 0.6321], ["N", 0.526, 0.51, 0.6367], ["O", 0.3482, 0.666, 0.9598], ["O", 0.1536, 0.355, 0.9634], ["N", 0.3338, 0.1836, 0.6325], ["Hf", 0.328, 0.012, 0.9354], ["Nb", 0.2149, 0.9025, 0.7587], ["Hf", 0.0123, 0.8154, 0.6636], ["O", 0.1713, 0.9942, 0.855], ["Hf", 0.8355, 0.0151, 0.9343], ["O", 0.3356, 0.6287, 0.6359], ["Nb", 0.4755, 0.8316, 0.9329], ["Hf", 0.9485, 0.7745, 0.8038], ["O", 0.4669, 0.7822, 0.8506], ["Nb", 0.9847, 0.8131, 0.9347], ["Hf", 0.3182, 0.5147, 0.6678]]}, "structure_after_r2scan": {"lattice_angstrom": [[9.567, 5.524, 0.0], [-9.567, 5.524, 0.0], [0.0, 0.0, 47.186]], "sites_fractional": [["Ga", 0.0031, 0.5008, 0.5939], ["Ga", 0.1671, 0.8332, 0.596], ["Ga", 0.9979, 0.997, 0.5926], ["Ga", 0.1665, 0.3346, 0.5942], ["Ga", 0.3365, 0.665, 0.5974], ["Ga", 0.3364, 0.1662, 0.5924], ["Ga", 0.5046, 0.5034, 0.5954], ["Ga", 0.6687, 0.8337, 0.5946], ["Ga", 0.5038, 0.9982, 0.5945], ["Ga", 0.6681, 0.3328, 0.5931], ["Ga", 0.8366, 0.6699, 0.5958], ["Ga", 0.8357, 0.1708, 0.5929], ["N", 0.1714, 0.6682, 0.5823], ["N", 0.3355, 0.998, 0.5815], ["N", 0.1669, 0.167, 0.5808], ["N", 0.3353, 0.4987, 0.5819], ["N", 0.4997, 0.8284, 0.5811], ["N", 0.5022, 0.3359, 0.5803], ["N", 0.6703, 0.6673, 0.581], ["N", 0.8343, 0.0022, 0.5805], ["N", 0.6682, 0.1681, 0.5801], ["N", 0.8356, 0.5027, 0.5819], ["N", 0.0009, 0.8324, 0.5806], ["N", 0.0032, 0.3348, 0.58], ["Ga", 0.1684, 0.6674, 0.5405], ["Ga", 0.3335, 0.9989, 0.5398], ["Ga", 0.1665, 0.1672, 0.5393], ["Ga", 0.3339, 0.5004, 0.5402], ["Ga", 0.4995, 0.8319, 0.54], ["Ga", 0.5004, 0.3345, 0.5393], ["Ga", 0.6673, 0.6667, 0.5398], ["Ga", 0.833, 1.0, 0.5393], ["Ga", 0.6665, 0.1666, 0.5392], ["Ga", 0.8338, 0.501, 0.5399], ["Ga", 1.0, 0.8325, 0.5395], ["Ga", 0.0006, 0.3335, 0.5391], ["N", 0.0, 0.5, 0.526], ["N", 0.1667, 0.8333, 0.526], ["N", 0.0, 0.0, 0.526], ["N", 0.1667, 0.3333, 0.526], ["N", 0.3333, 0.6667, 0.526], ["N", 0.3333, 0.1667, 0.526], ["N", 0.5, 0.5, 0.526], ["N", 0.6667, 0.8333, 0.526], ["N", 0.5, 0.0, 0.526], ["N", 0.6667, 0.3333, 0.526], ["N", 0.8333, 0.6667, 0.526], ["N", 0.8333, 0.1667, 0.526], ["Ga", 0.0, 0.5, 0.4845], ["Ga", 0.1667, 0.8333, 0.4845], ["Ga", 0.0, 0.0, 0.4845], ["Ga", 0.1667, 0.3333, 0.4845], ["Ga", 0.3333, 0.6667, 0.4845], ["Ga", 0.3333, 0.1667, 0.4845], ["Ga", 0.5, 0.5, 0.4845], ["Ga", 0.6667, 0.8333, 0.4845], ["Ga", 0.5, 0.0, 0.4845], ["Ga", 0.6667, 0.3333, 0.4845], ["Ga", 0.8333, 0.6667, 0.4845], ["Ga", 0.8333, 0.1667, 0.4845], ["N", 0.1667, 0.6667, 0.471], ["N", 0.3333, 1.0, 0.471], ["N", 0.1667, 0.1667, 0.471], ["N", 0.3333, 0.5, 0.471], ["N", 0.5, 0.8333, 0.471], ["N", 0.5, 0.3333, 0.471], ["N", 0.6667, 0.6667, 0.471], ["N", 0.8333, 1.0, 0.471], ["N", 0.6667, 0.1667, 0.471], ["N", 0.8333, 0.5, 0.471], ["N", 0.0, 0.8333, 0.471], ["N", 1.0, 0.3333, 0.471], ["Ga", 0.1667, 0.6667, 0.4295], ["Ga", 0.3333, 1.0, 0.4295], ["Ga", 0.1667, 0.1667, 0.4295], ["Ga", 0.3333, 0.5, 0.4295], ["Ga", 0.5, 0.8333, 0.4295], ["Ga", 0.5, 0.3333, 0.4295], ["Ga", 0.6667, 0.6667, 0.4295], ["Ga", 0.8333, 1.0, 0.4295], ["Ga", 0.6667, 0.1667, 0.4295], ["Ga", 0.8333, 0.5, 0.4295], ["Ga", 0.0, 0.8333, 0.4295], ["Ga", 1.0, 0.3333, 0.4295], ["N", 0.0, 0.5, 0.4159], ["N", 0.1667, 0.8333, 0.4159], ["N", 0.0, 0.0, 0.4159], ["N", 0.1667, 0.3333, 0.4159], ["N", 0.3333, 0.6667, 0.4159], ["N", 0.3333, 0.1667, 0.4159], ["N", 0.5, 0.5, 0.4159], ["N", 0.6667, 0.8333, 0.4159], ["N", 0.5, 0.0, 0.4159], ["N", 0.6667, 0.3333, 0.4159], ["N", 0.8333, 0.6667, 0.4159], ["N", 0.8333, 0.1667, 0.4159], ["Ga", 0.0, 0.5, 0.3745], ["Ga", 0.1667, 0.8333, 0.3745], ["Ga", 0.0, 0.0, 0.3745], ["Ga", 0.1667, 0.3333, 0.3745], ["Ga", 0.3333, 0.6667, 0.3745], ["Ga", 0.3333, 0.1667, 0.3745], ["Ga", 0.5, 0.5, 0.3745], ["Ga", 0.6667, 0.8333, 0.3745], ["Ga", 0.5, 0.0, 0.3745], ["Ga", 0.6667, 0.3333, 0.3745], ["Ga", 0.8333, 0.6667, 0.3745], ["Ga", 0.8333, 0.1667, 0.3745], ["N", 0.1667, 0.6667, 0.3609], ["N", 0.3333, 1.0, 0.3609], ["N", 0.1667, 0.1667, 0.3609], ["N", 0.3333, 0.5, 0.3609], ["N", 0.5, 0.8333, 0.3609], ["N", 0.5, 0.3333, 0.3609], ["N", 0.6667, 0.6667, 0.3609], ["N", 0.8333, 1.0, 0.3609], ["N", 0.6667, 0.1667, 0.3609], ["N", 0.8333, 0.5, 0.3609], ["N", 0.0, 0.8333, 0.3609], ["N", 1.0, 0.3333, 0.3609], ["H", 0.3333, 1.0, 0.3393], ["H", 0.1667, 0.1667, 0.3393], ["H", 0.3333, 0.5, 0.3393], ["H", 0.5, 0.8333, 0.3393], ["H", 0.6667, 0.6667, 0.3393], ["H", 0.6667, 0.1667, 0.3393], ["H", 0.8333, 0.5, 0.3393], ["H", 0.0, 0.8333, 0.3393], ["H", 1.0, 0.3333, 0.3393], ["Ga", 0.9965, 0.5015, 0.0012], ["Ga", 0.165, 0.8346, 0.9993], ["Ga", 0.9978, 0.9984, 0.9986], ["Ga", 0.1634, 0.3339, 0.0018], ["Ga", 0.3338, 0.6669, 0.999], ["Ga", 0.3334, 0.1669, 0.9993], ["Ga", 0.4989, 0.4995, 0.0003], ["Ga", 0.6656, 0.8333, 0.0003], ["Ga", 0.4965, 0.9979, 0.0001], ["Ga", 0.6636, 0.3342, 0.0004], ["Ga", 0.8331, 0.6673, 0.9999], ["Ga", 0.8333, 0.1675, 0.0017], ["N", 0.1681, 0.6691, 0.0126], ["N", 0.3313, 0.9988, 0.0137], ["N", 0.1644, 0.1654, 0.0127], ["N", 0.3331, 0.5011, 0.0138], ["N", 0.4994, 0.833, 0.0135], ["N", 0.4967, 0.3336, 0.0139], ["N", 0.6655, 0.6668, 0.0135], ["N", 0.8324, 0.9992, 0.0136], ["N", 0.6638, 0.1654, 0.013], ["N", 0.8301, 0.5011, 0.0147], ["N", 0.9999, 0.8342, 0.0135], ["N", 0.9978, 0.3344, 0.015], ["Ga", 0.1674, 0.6675, 0.0545], ["Ga", 0.3328, 0.9997, 0.0548], ["Ga", 0.1663, 0.1659, 0.0545], ["Ga", 0.3338, 0.5007, 0.055], ["Ga", 0.4999, 0.8332, 0.0548], ["Ga", 0.4994, 0.3334, 0.0549], ["Ga", 0.6668, 0.6666, 0.0548], ["Ga", 0.8336, 0.9996, 0.0549], ["Ga", 0.666, 0.1665, 0.0548], ["Ga", 0.8327, 0.5004, 0.0553], ["Ga", 0.0001, 0.8335, 0.0547], ["Ga", 0.9998, 0.3337, 0.0557], ["N", 0.0, 0.5, 0.0686], ["N", 0.1667, 0.8333, 0.0686], ["N", 0.0, 0.0, 0.0686], ["N", 0.1667, 0.3333, 0.0686], ["N", 0.3333, 0.6667, 0.0686], ["N", 0.3333, 0.1667, 0.0686], ["N", 0.5, 0.5, 0.0686], ["N", 0.6667, 0.8333, 0.0686], ["N", 0.5, 0.0, 0.0686], ["N", 0.6667, 0.3333, 0.0686], ["N", 0.8333, 0.6667, 0.0686], ["N", 0.8333, 0.1667, 0.0686], ["Ga", 0.0, 0.5, 0.1101], ["Ga", 0.1667, 0.8333, 0.1101], ["Ga", 0.0, 0.0, 0.1101], ["Ga", 0.1667, 0.3333, 0.1101], ["Ga", 0.3333, 0.6667, 0.1101], ["Ga", 0.3333, 0.1667, 0.1101], ["Ga", 0.5, 0.5, 0.1101], ["Ga", 0.6667, 0.8333, 0.1101], ["Ga", 0.5, 0.0, 0.1101], ["Ga", 0.6667, 0.3333, 0.1101], ["Ga", 0.8333, 0.6667, 0.1101], ["Ga", 0.8333, 0.1667, 0.1101], ["N", 0.1667, 0.6667, 0.1236], ["N", 0.3333, 1.0, 0.1236], ["N", 0.1667, 0.1667, 0.1236], ["N", 0.3333, 0.5, 0.1236], ["N", 0.5, 0.8333, 0.1236], ["N", 0.5, 0.3333, 0.1236], ["N", 0.6667, 0.6667, 0.1236], ["N", 0.8333, 1.0, 0.1236], ["N", 0.6667, 0.1667, 0.1236], ["N", 0.8333, 0.5, 0.1236], ["N", 0.0, 0.8333, 0.1236], ["N", 1.0, 0.3333, 0.1236], ["Ga", 0.1667, 0.6667, 0.1651], ["Ga", 0.3333, 1.0, 0.1651], ["Ga", 0.1667, 0.1667, 0.1651], ["Ga", 0.3333, 0.5, 0.1651], ["Ga", 0.5, 0.8333, 0.1651], ["Ga", 0.5, 0.3333, 0.1651], ["Ga", 0.6667, 0.6667, 0.1651], ["Ga", 0.8333, 1.0, 0.1651], ["Ga", 0.6667, 0.1667, 0.1651], ["Ga", 0.8333, 0.5, 0.1651], ["Ga", 0.0, 0.8333, 0.1651], ["Ga", 1.0, 0.3333, 0.1651], ["N", 0.0, 0.5, 0.1787], ["N", 0.1667, 0.8333, 0.1787], ["N", 0.0, 0.0, 0.1787], ["N", 0.1667, 0.3333, 0.1787], ["N", 0.3333, 0.6667, 0.1787], ["N", 0.3333, 0.1667, 0.1787], ["N", 0.5, 0.5, 0.1787], ["N", 0.6667, 0.8333, 0.1787], ["N", 0.5, 0.0, 0.1787], ["N", 0.6667, 0.3333, 0.1787], ["N", 0.8333, 0.6667, 0.1787], ["N", 0.8333, 0.1667, 0.1787], ["Ga", 0.0, 0.5, 0.2202], ["Ga", 0.1667, 0.8333, 0.2202], ["Ga", 0.0, 0.0, 0.2202], ["Ga", 0.1667, 0.3333, 0.2202], ["Ga", 0.3333, 0.6667, 0.2202], ["Ga", 0.3333, 0.1667, 0.2202], ["Ga", 0.5, 0.5, 0.2202], ["Ga", 0.6667, 0.8333, 0.2202], ["Ga", 0.5, 0.0, 0.2202], ["Ga", 0.6667, 0.3333, 0.2202], ["Ga", 0.8333, 0.6667, 0.2202], ["Ga", 0.8333, 0.1667, 0.2202], ["N", 0.1667, 0.6667, 0.2337], ["N", 0.3333, 1.0, 0.2337], ["N", 0.1667, 0.1667, 0.2337], ["N", 0.3333, 0.5, 0.2337], ["N", 0.5, 0.8333, 0.2337], ["N", 0.5, 0.3333, 0.2337], ["N", 0.6667, 0.6667, 0.2337], ["N", 0.8333, 1.0, 0.2337], ["N", 0.6667, 0.1667, 0.2337], ["N", 0.8333, 0.5, 0.2337], ["N", 0.0, 0.8333, 0.2337], ["N", 1.0, 0.3333, 0.2337], ["H", 0.3333, 1.0, 0.2553], ["H", 0.1667, 0.1667, 0.2553], ["H", 0.3333, 0.5, 0.2553], ["H", 0.5, 0.8333, 0.2553], ["H", 0.6667, 0.6667, 0.2553], ["H", 0.6667, 0.1667, 0.2553], ["H", 0.8333, 0.5, 0.2553], ["H", 0.0, 0.8333, 0.2553], ["H", 1.0, 0.3333, 0.2553], ["O", 0.016, 0.0036, 0.6324], ["Nb", 0.2376, 0.1968, 0.7154], ["O", 0.8283, 0.7491, 0.6873], ["O", 0.9971, 0.4691, 0.6319], ["O", 0.4973, 0.5156, 0.9604], ["N", 0.7646, 0.8938, 0.862], ["O", 0.2464, 0.759, 0.7436], ["Hf", 0.7757, 0.586, 0.8707], ["N", 0.7482, 0.2129, 0.7368], ["Nb", 0.9603, 0.343, 0.6608], ["N", 0.1875, 0.916, 0.7974], ["N", 0.8348, 0.6721, 0.9594], ["Hf", 0.6609, 0.6669, 0.9363], ["O", 0.7974, 0.7477, 0.7807], ["N", 0.9719, 0.4861, 0.9621], ["N", 0.9148, 0.75, 0.8452], ["O", 0.2009, 0.2058, 0.8036], ["Hf", 0.5418, 0.2254, 0.8606], ["O", 0.0024, 0.4822, 0.7408], ["Nb", 0.2678, 0.0896, 0.8216], ["O", 0.079, 0.7191, 0.6911], ["O", 0.4515, 0.1238, 0.8229], ["O", 0.9107, 0.127, 0.7693], ["Hf", 0.6569, 0.9642, 0.8394], ["O", 0.6003, 0.587, 0.8593], ["Nb", 0.0142, 0.1892, 0.8018], ["O", 0.1542, 0.8477, 0.9591], ["O", 0.6648, 0.8327, 0.9603], ["O", 0.1357, 0.037, 0.6817], ["O", 0.0797, 0.1493, 0.867], ["N", 0.5541, 0.3375, 0.6917], ["Hf", 0.2528, 0.1557, 0.8873], ["O", 0.2985, 0.315, 0.6781], ["O", 0.8158, 0.917, 0.7287], ["O", 0.149, 0.4697, 0.9159], ["O", 0.6012, 0.6571, 0.7379], ["O", 0.9168, 0.5729, 0.791], ["O", 0.8395, 0.6902, 0.636], ["O", 0.44, 0.0497, 0.7643], ["O", 0.988, 0.3852, 0.8615], ["Nb", 0.6886, 0.7028, 0.6574], ["Nb", 0.5041, 0.3384, 0.6517], ["Hf", 0.8024, 0.478, 0.938], ["O", 0.8583, 0.1691, 0.9625], ["O", 0.1405, 0.8304, 0.6339], ["O", 0.606, 0.0984, 0.684], ["Nb", 0.5629, 0.4707, 0.7214], ["N", 0.7275, 0.403, 0.8531], ["Hf", 0.8812, 0.1164, 0.7263], ["O", 0.9729, 0.9734, 0.8142], ["O", 0.9737, 0.9764, 0.9596], ["O", 0.5397, 0.9939, 0.6314], ["O", 0.2374, 0.0487, 0.7348], ["O", 0.8502, 0.3522, 0.9159], ["Hf", 0.8403, 0.3109, 0.8338], ["Nb", 0.4709, 0.6379, 0.8698], ["O", 0.1529, 0.319, 0.6353], ["O", 0.6634, 0.1353, 0.8543], ["Nb", 0.1687, 0.1584, 0.6494], ["Hf", 0.6887, 0.0168, 0.6555], ["O", 0.5694, 0.9178, 0.7397], ["Hf", 0.831, 0.7541, 0.741], ["O", 0.6603, 0.3468, 0.9623], ["O", 0.6239, 0.9715, 0.7974], ["O", 0.2798, 0.3253, 0.9082], ["N", 0.4868, 0.6625, 0.9118], ["O", 0.3434, 0.1511, 0.9614], ["N", 0.0942, 0.2133, 0.7252], ["Hf", 0.1429, 0.6141, 0.7135], ["O", 0.5299, 0.5818, 0.6879], ["Nb", 0.8418, 0.4329, 0.7641], ["O", 0.8841, 0.1514, 0.6828], ["Nb", 0.9407, 0.9367, 0.8536], ["O", 0.6379, 0.8526, 0.6846], ["N", 0.7344, 0.2766, 0.7904], ["O", 0.295, 0.491, 0.8634], ["O", 0.4677, 0.9669, 0.9609], ["N", 0.7276, 0.4914, 0.7396], ["O", 0.1345, 0.461, 0.683], ["Hf", 0.3196, 0.4792, 0.937], ["O", 0.1538, 0.9838, 0.9143], ["O", 0.023, 0.3575, 0.805], ["O", 0.8369, 0.8398, 0.9159], ["O", 0.9488, 0.6754, 0.9081], ["O", 0.9738, 0.1884, 0.9128], ["Nb", 0.5467, 0.776, 0.7182], ["O", 0.4304, 0.1432, 0.8993], ["Hf", 0.1104, 0.3394, 0.8816], ["Nb", 0.6896, 0.2666, 0.7021], ["O", 0.3548, 0.6603, 0.7035], ["O", 0.8622, 0.1301, 0.8286], ["O", 0.6531, 0.9687, 0.9172], ["O", 0.6792, 0.5278, 0.911], ["O", 0.0247, 0.8061, 0.7513], ["Nb", 0.6237, 0.0965, 0.7712], ["N", 0.6933, 0.841, 0.6343], ["O", 0.8403, 0.181, 0.6321], ["O", 0.3767, 0.2563, 0.8541], ["O", 0.3938, 0.3508, 0.7375], ["N", 0.8517, 0.3913, 0.6826], ["Nb", 0.9827, 0.3511, 0.9402], ["O", 0.3573, 0.856, 0.9126], ["O", 0.6394, 0.3244, 0.6323], ["N", 0.5253, 0.5124, 0.6369], ["O", 0.3549, 0.6674, 0.9596], ["O", 0.1611, 0.3577, 0.9632], ["N", 0.335, 0.1839, 0.6329], ["Hf", 0.3358, 0.0138, 0.9355], ["Nb", 0.2337, 0.9094, 0.7587], ["Hf", 0.0227, 0.8193, 0.6648], ["O", 0.1812, 0.9957, 0.8545], ["Hf", 0.8426, 0.0184, 0.9339], ["O", 0.3401, 0.6343, 0.6359], ["Nb", 0.4823, 0.8329, 0.9326], ["Hf", 0.962, 0.776, 0.8023], ["O", 0.479, 0.7882, 0.8502], ["Nb", 0.9921, 0.8162, 0.9346], ["Hf", 0.3319, 0.5228, 0.6675]]}, "definitions": "The barrier for holes is the channel's valence edge less the insulator's, and that for electrons is the insulator's conduction edge less the channel's. By our own rule, the glass's valence edge passes over one filled level for every 20 anions, which in oxides usually puts it 0.2 to 0.7 eV under the highest, and with nitrogen can put it further. Its conduction edge passes over up to as many empty levels that are spread over fewer than ten atoms.", "run_times": ["r²SCAN and HSE06 on the channel's crystal (4 atoms): 11 s on 16 vCPUs (Intel Xeon).", "melt, quench and vibrations of the glass with PET-MAD, 6 runs (103 atoms): 875 to 1,107 s each on 4 vCPUs (Intel Xeon).", "r²SCAN relaxation of the glass in the DFT code, 6 runs (103 atoms): 410 to 1,751 s each on 16 vCPUs (AMD EPYC, Intel Xeon).", "levels of the glass in the DFT code, once with HSE06 and twice with dielectric-dependent PBE0, 6 runs (103 atoms): 524 to 1,019 s each on 16 vCPUs (Intel Xeon).", "melt and quench of the insulator on the channel with PET-MAD, 10 runs (286 atoms): 669 to 1,629 s each on 16 vCPUs (AMD EPYC, Intel Xeon).", "r²SCAN relaxation of the stack in the DFT code, 10 runs (376 atoms): 386 to 1,459 s each on 16 vCPUs (AMD EPYC, Intel Xeon)."]}